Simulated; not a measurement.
{"material": "amorphous Ti₀.₉Si₀.₁O₂ on Si₃Ge", "family": "amorphous insulators on silicon, germanium and other cubic channels", "design": {"channel": "Si3Ge", "host": "Ti", "guest": "Si", "share": 0.1, "nitrogen": 0}, "what": "one cell of amorphous Ti₀.₉Si₀.₁O₂", "formula": "Ti32O72Si4", "method": "Quenched from the melt with the learned potential PET-MAD, which also gave the vibrations, and relaxed with its cell in r²SCAN (our DFT code). The gap with vibrations is from one snapshot, so its difference from the gap at rest is noisy. A gap is at Γ. It passes over one filled level for every 20 anions, and up to as many empty ones that are spread over fewer than ten atoms. The number of empty levels that are passed over is 2 in r²SCAN, 0 in HSE06, and in dielectric-dependent PBE0 0 at rest and 1 in the snapshot. So those four gaps may not all end on the same level. With no empty level passed over in each, and the same filled ones, the gaps would be 3.51, 4.77, 5.68 and 5.33 eV. Our DFT code is version 0.2.0, and VASP is version 6.6.1, in our patched build r10. PET-MAD gives forces in two ways, as the gradient of its energy and by a quicker direct prediction, which needn't agree with it. This cell was quenched with the gradient, and the glasses in the method's own check against measurements with the direct forces. The optical permittivity is from r²SCAN in VASP.", "check_against_measurements": {"summary": "This method failed its check, against internal photoemission from one group on 12 channels and photoemission from seven groups on silicon. Between channels, a change in the insulator's conduction edge over the channel's valence edge was 0.68 eV off (root mean square), where 0.5 was allowed and predicting no change gives 0.70. A change of insulator was 0.69 eV off for electrons, against 0.64, and 0.87 for holes, against 0.92. Without silica, both were about twice as far off as predicting no change. Against internal photoemission, the conduction edges of insulators other than silica lay 0.5 eV too low on silicon, on average, and 0.5 eV too high on germanium. Barriers for holes were 0.7 eV too high on average, and Al₂O₃'s and HfO₂'s on silicon 0.9 to 2.3 eV too high. Nine of the alloy channels weren't compared, SiGe among them. The channel's gap, which the barrier for electrons subtracts, is unchecked, as are the density, the permittivity and the bonds.", "properties": {}}, "caveats": ["By our own rule, a cell is partly crystallised if its cations' strongest Bragg peak is over half a perfect crystal's. Glassy ones have 0.15 to 0.4 of it, and some lie between.", "The hybrid's gaps of these glasses can miss those of real films by about 2 eV either way. Silica's is 9.9 eV against a measured 8.9 (Afanas'ev and Stesmans, 2000)."], "quench_ps": 14.4, "partly_crystallised": false, "density_g_cm3": 2.879, "optical_permittivity_zz": 3.779, "gap_ev": {"r2scan": 3.655, "hse06": 4.77, "dielectric_dependent_pbe0": 5.684, "dielectric_dependent_pbe0_with_vibrations": 5.425}, "cations": {"Si": {"anions_around": 4.0, "median_bond_angstrom": 1.627}, "Ti": {"anions_around": 4.75, "median_bond_angstrom": 1.862}}, "largest_force_left_ev_angstrom": 0.044, "structure_from_learned_potential": {"lattice_angstrom": [[11.74, 0.0, 0.0], [0.0, 11.74, 0.0], [0.0, 0.0, 11.74]], "sites_fractional": [["Ti", 0.7225, 0.8737, 0.3098], ["O", 0.8914, 0.6514, 0.5348], ["O", 0.9663, 0.7716, 0.1075], ["Ti", 0.3623, 0.9715, 0.4463], ["O", 0.8382, 0.9429, 0.234], ["O", 0.6298, 0.8583, 0.6531], ["O", 0.5336, 0.7419, 0.8069], ["Ti", 0.4158, 0.3121, 0.5138], ["O", 0.6271, 0.4117, 0.7379], ["O", 0.6056, 0.3857, 0.3103], ["O", 0.4264, 0.6205, 0.3054], ["O", 0.7865, 0.737, 0.3353], ["O", 0.2518, 0.2971, 0.8272], ["O", 0.4558, 0.9031, 0.5385], ["Ti", 0.0669, 0.6565, 0.0799], ["Si", 0.9404, 0.7636, 0.5937], ["Ti", 0.884, 0.349, 0.4721], ["O", 0.5881, 0.0074, 0.8724], ["Ti", 0.6887, 0.4888, 0.6153], ["Ti", 0.4718, 0.8345, 0.6823], ["O", 0.7073, 0.9481, 0.4448], ["Ti", 0.406, 0.2628, 0.8262], ["Ti", 0.6304, 0.3848, 0.9128], ["O", 0.1406, 0.9514, 0.7108], ["O", 0.1556, 0.1747, 0.3017], ["O", 0.3769, 0.824, 0.1741], ["O", 0.0293, 0.2952, 0.4781], ["Ti", 0.9791, 0.9041, 0.1861], ["O", 0.789, 0.4053, 0.898], ["O", 0.4821, 0.2098, 0.4234], ["O", 0.3195, 0.6775, 0.8902], ["O", 0.6763, 0.1694, 0.2555], ["Ti", 0.5665, 0.5281, 0.3535], ["Ti", 0.8766, 0.6209, 0.3829], ["O", 0.0435, 0.0347, 0.1291], ["Ti", 0.0447, 0.6019, 0.7827], ["O", 0.2323, 0.6305, 0.4089], ["O", 0.2058, 0.862, 0.9449], ["O", 0.0553, 0.8056, 0.5271], ["Ti", 0.1325, 0.7525, 0.3908], ["Si", 0.3137, 0.6366, 0.7546], ["O", 0.8257, 0.4077, 0.6106], ["Si", 0.4518, 0.9982, 0.8851], ["Ti", 0.6213, 0.254, 0.6722], ["Ti", 0.1595, 0.1309, 0.1526], ["Ti", 0.8751, 0.3517, 0.7865], ["O", 0.428, 0.0037, 0.3121], ["Ti", 0.145, 0.194, 0.4551], ["O", 0.2407, 0.8699, 0.4478], ["O", 0.6044, 0.344, 0.5401], ["Ti", 0.3199, 0.7801, 0.0233], ["Ti", 0.6569, 0.668, 0.8379], ["Ti", 0.134, 0.2498, 0.9115], ["O", 0.6327, 0.3175, 0.0527], ["Ti", 0.6341, 0.2528, 0.3794], ["O", 0.2667, 0.2878, 0.4996], ["O", 0.185, 0.6033, 0.7196], ["O", 0.4183, 0.9173, 0.9928], ["O", 0.8595, 0.8711, 0.619], ["O", 0.1438, 0.0997, 0.9259], ["O", 0.594, 0.5444, 0.9278], ["O", 0.3621, 0.7233, 0.6609], ["O", 0.0849, 0.8612, 0.2899], ["O", 0.7769, 0.23, 0.7452], ["O", 0.2886, 0.0571, 0.1367], ["O", 0.7713, 0.7706, 0.8769], ["O", 0.0508, 0.6257, 0.9311], ["O", 0.3917, 0.1232, 0.8899], ["O", 0.1617, 0.2806, 0.0737], ["O", 0.2073, 0.7054, 0.1071], ["Ti", 0.7145, 0.9657, 0.6005], ["O", 0.6461, 0.5638, 0.4794], ["O", 0.4023, 0.9387, 0.7699], ["O", 0.7821, 0.2433, 0.4403], ["O", 0.8636, 0.4659, 0.3727], ["O", 0.4459, 0.2635, 0.6702], ["O", 0.0518, 0.0673, 0.5069], ["O", 0.5278, 0.0838, 0.1006], ["O", 0.5932, 0.8432, 0.2218], ["O", 0.9739, 0.9139, 0.888], ["O", 0.754, 0.122, 0.9918], ["O", 0.3935, 0.5258, 0.7779], ["O", 0.27, 0.4528, 0.2701], ["O", 0.0169, 0.6565, 0.3376], ["O", 0.9959, 0.2772, 0.8532], ["O", 0.0735, 0.5081, 0.1339], ["Ti", 0.7061, 0.1052, 0.849], ["Ti", 0.4214, 0.5403, 0.9351], ["O", 0.4545, 0.6685, 0.0497], ["O", 0.2618, 0.0692, 0.5222], ["O", 0.6188, 0.6107, 0.2337], ["O", 0.9717, 0.4776, 0.7516], ["Ti", 0.4238, 0.9822, 0.1596], ["O", 0.6379, 0.1043, 0.6284], ["Ti", 0.1438, 0.9608, 0.5564], ["Ti", 0.6518, 0.1726, 0.1039], ["Ti", 0.2047, 0.4315, 0.131], ["Si", 0.3242, 0.5416, 0.3609], ["O", 0.4568, 0.379, 0.9216], ["O", 0.9683, 0.7347, 0.7277], ["O", 0.2995, 0.4863, 0.0282], ["O", 0.7116, 0.6126, 0.7063], ["Ti", 0.1213, 0.9565, 0.8654], ["O", 0.5873, 0.2295, 0.8381], ["O", 0.7895, 0.9974, 0.7654], ["Ti", 0.8635, 0.8619, 0.7975], ["Ti", 0.5051, 0.7127, 0.1916], ["O", 0.4119, 0.4668, 0.4436]]}, "structure_after_r2scan": {"lattice_angstrom": [[11.76, 0.031, -0.025], [0.031, 11.661, 0.092], [-0.025, 0.092, 11.76]], "sites_fractional": [["Ti", 0.7218, 0.8763, 0.3063], ["O", 0.8884, 0.6574, 0.536], ["O", 0.9691, 0.7743, 0.1079], ["Ti", 0.3635, 0.9747, 0.447], ["O", 0.84, 0.9454, 0.234], ["O", 0.6314, 0.8556, 0.6546], ["O", 0.5325, 0.7426, 0.8114], ["Ti", 0.4153, 0.3127, 0.5153], ["O", 0.6279, 0.41, 0.7376], ["O", 0.6052, 0.381, 0.3097], ["O", 0.4294, 0.6205, 0.3017], ["O", 0.7839, 0.7377, 0.3323], ["O", 0.2507, 0.3021, 0.8284], ["O", 0.458, 0.9073, 0.5399], ["Ti", 0.0681, 0.6574, 0.0789], ["Si", 0.9409, 0.769, 0.593], ["Ti", 0.8838, 0.3486, 0.4741], ["O", 0.5864, 0.0053, 0.8729], ["Ti", 0.6875, 0.4883, 0.6131], ["Ti", 0.4726, 0.8343, 0.684], ["O", 0.7045, 0.9454, 0.4428], ["Ti", 0.4044, 0.2646, 0.827], ["Ti", 0.6308, 0.3809, 0.9144], ["O", 0.1392, 0.9484, 0.711], ["O", 0.1581, 0.176, 0.3043], ["O", 0.3767, 0.8212, 0.173], ["O", 0.0291, 0.2961, 0.4808], ["Ti", 0.9805, 0.907, 0.185], ["O", 0.7888, 0.4025, 0.9004], ["O", 0.4801, 0.2081, 0.4273], ["O", 0.3189, 0.6781, 0.888], ["O", 0.6725, 0.1614, 0.2612], ["Ti", 0.5687, 0.5255, 0.35], ["Ti", 0.8761, 0.6233, 0.3856], ["O", 0.0431, 0.0394, 0.1258], ["Ti", 0.0448, 0.6034, 0.782], ["O", 0.235, 0.6318, 0.406], ["O", 0.204, 0.8617, 0.9463], ["O", 0.0559, 0.8086, 0.5262], ["Ti", 0.1341, 0.7558, 0.3906], ["Si", 0.3126, 0.6362, 0.7539], ["O", 0.8249, 0.4063, 0.6118], ["Si", 0.4505, 0.9972, 0.8843], ["Ti", 0.6205, 0.2529, 0.674], ["Ti", 0.1602, 0.1319, 0.1564], ["Ti", 0.8726, 0.3513, 0.7872], ["O", 0.4286, 0.0009, 0.3114], ["Ti", 0.1464, 0.1952, 0.4569], ["O", 0.2428, 0.8717, 0.45], ["O", 0.6029, 0.3441, 0.541], ["Ti", 0.319, 0.7784, 0.0221], ["Ti", 0.6569, 0.6664, 0.8364], ["Ti", 0.1339, 0.2509, 0.9114], ["O", 0.6344, 0.3142, 0.0561], ["Ti", 0.6329, 0.2478, 0.3829], ["O", 0.2661, 0.2907, 0.5018], ["O", 0.1845, 0.6025, 0.7175], ["O", 0.4174, 0.9161, 0.993], ["O", 0.8609, 0.8778, 0.6177], ["O", 0.1465, 0.1001, 0.9189], ["O", 0.594, 0.5418, 0.9265], ["O", 0.3633, 0.7236, 0.6603], ["O", 0.0886, 0.8661, 0.2887], ["O", 0.7755, 0.2273, 0.7493], ["O", 0.2884, 0.0569, 0.1369], ["O", 0.7724, 0.767, 0.8761], ["O", 0.0542, 0.629, 0.9295], ["O", 0.3906, 0.1232, 0.8891], ["O", 0.1609, 0.2792, 0.0733], ["O", 0.2088, 0.7017, 0.1079], ["Ti", 0.7124, 0.9651, 0.5981], ["O", 0.6499, 0.5626, 0.4739], ["O", 0.4012, 0.9383, 0.7696], ["O", 0.7823, 0.2428, 0.4415], ["O", 0.8643, 0.4675, 0.3751], ["O", 0.4454, 0.2646, 0.6719], ["O", 0.0525, 0.0672, 0.5051], ["O", 0.5269, 0.084, 0.0991], ["O", 0.5942, 0.8456, 0.2151], ["O", 0.9719, 0.916, 0.8888], ["O", 0.7537, 0.1147, 0.9974], ["O", 0.3925, 0.524, 0.7778], ["O", 0.2731, 0.4535, 0.2679], ["O", 0.016, 0.6616, 0.3426], ["O", 0.9949, 0.2768, 0.8532], ["O", 0.0736, 0.5076, 0.1344], ["Ti", 0.7057, 0.1029, 0.8542], ["Ti", 0.4215, 0.5396, 0.9348], ["O", 0.454, 0.6654, 0.0486], ["O", 0.2625, 0.0714, 0.5241], ["O", 0.621, 0.6087, 0.2303], ["O", 0.9672, 0.4812, 0.7547], ["Ti", 0.4244, 0.9798, 0.1593], ["O", 0.638, 0.1055, 0.6227], ["Ti", 0.146, 0.9615, 0.557], ["Ti", 0.6525, 0.1684, 0.1083], ["Ti", 0.205, 0.4308, 0.1303], ["Si", 0.3265, 0.5426, 0.358], ["O", 0.4581, 0.3773, 0.9237], ["O", 0.9689, 0.7382, 0.7269], ["O", 0.2964, 0.4849, 0.0244], ["O", 0.7061, 0.6134, 0.7026], ["Ti", 0.1193, 0.9562, 0.8641], ["O", 0.587, 0.2278, 0.8402], ["O", 0.7855, 0.9965, 0.7663], ["Ti", 0.8629, 0.8622, 0.7981], ["Ti", 0.5075, 0.713, 0.1878], ["O", 0.4138, 0.4669, 0.4417]]}, "run_times": ["r²SCAN and HSE06 on the channel's crystal in our DFT code (8 atoms): 120 s on 16 vCPUs (Intel Xeon).", "melt and quench of the insulator on the channel with PET-MAD, 10 runs (224 atoms): 777 to 1,998 s each on 16 vCPUs (AMD EPYC, Intel Xeon).", "r²SCAN relaxation of the stack in our DFT code, 10 runs (224 atoms): 154 to 647 s each on 16 vCPUs (AMD EPYC, Intel Xeon).", "melt, quench and vibrations of the glass with PET-MAD, on its energy's gradient, 6 runs (108 atoms): 4,303 to 5,772 s each on 4 vCPUs (AMD EPYC).", "r²SCAN relaxation of the glass in our DFT code, 6 runs (108 atoms): 199 to 371 s each on 16 vCPUs (AMD EPYC, Intel Xeon).", "levels of the glass in our DFT code, once with HSE06 and twice with dielectric-dependent PBE0, 6 runs (108 atoms): 349 to 1,099 s each on 16 vCPUs (AMD EPYC, Intel Xeon)."]}